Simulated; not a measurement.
{"formula": "La4Ni2Ru", "space_group": "I-42d", "property": "orbital make-up of the electronic states", "method": {"name": "r²SCAN, with Löwdin's projections of the states", "program": "our DFT code", "known_error": "In our tests on 61 crystals, our DFT code and VASP agreed within 0.05 eV on a centre and 1 point on a share nine times in ten, but another choice of orbitals often changes a share by 10 to 60% of itself, and typically moves a centre by 0.1 eV, or by 0.3 for an early metal's d and 0.7 for a metal's p."}, "notes": ["Our DFT code projects the states on free atoms' orbitals, made orthogonal by Löwdin's method, and our own script averages over energy, so counts and shares are approximate.", "A shell's centre is the mean energy of the middle 80% of its filled states, over all its element's atoms, and its marks are the means around their 10% and 90% points. Its count includes its share of the bonds, so a formally empty shell has one too.", "Energies are from the Fermi level, and states are counted down to −12 eV, or −17 for La 5d. A shell may have gaps between its marks, so its centre is a mean and needn't be a level. Weight in a distant band can pull a mark far out, and the centre too.", "Densities of states are of both spins, and are converged to about 5%, except beside narrow peaks and in dips. Those at the Fermi level are averaged over about 0.1 eV, so beside a steep edge they take in its tail.", "The rest of the states lies in shells that aren't named, such as most elements' outer s, or in no orbital, as between the atoms. Most metals' empty p shells aren't projected on, so their neighbours' counts and shares take in part of that weight.", "The d shell of La is wide enough to take in part of the neighbours' states, so its weight in the filled states and at the Fermi level can be too high.", "The f shell of La is empty in the free atom, so its count is mixed in from other states, and its weight in the filled states and at the Fermi level depends much on the projection."], "values": {"filled_shells": {"La 5d": {"electrons_per_atom": 2.2, "centre_eV": -1.97, "lower_mark_eV": -3.0, "upper_mark_eV": -0.4}, "La 4f": {"electrons_per_atom": 0.2, "centre_eV": -1.62, "lower_mark_eV": -2.5, "upper_mark_eV": -0.4}, "Ni 3d": {"electrons_per_atom": 8.9, "centre_eV": -1.85, "lower_mark_eV": -2.4, "upper_mark_eV": -1.4}, "Ru 4d": {"electrons_per_atom": 7.4, "centre_eV": -1.95, "lower_mark_eV": -2.8, "upper_mark_eV": -1.2}}, "states_at_the_fermi_level_per_eV_per_atom": 0.3, "mean_states_per_eV_per_atom_in_ranges_from_the_fermi_level": {"−1.5 to 0 eV": 0.81, "−0.3 to 0 eV": 0.48, "0 to 0.3 eV": 0.84, "0 to 1.5 eV": 1.13}, "shares_at_the_fermi_level_percent": {"La 5d": 59, "Ni 3d": 10, "La 4f": 7, "Ru 4d": 6, "the rest": 19}, "states_at_the_fermi_level_per_eV_per_atom_of_its_element": {"La 5d": 0.31, "La 4f": 0.036, "Ni 3d": 0.11, "Ru 4d": 0.12}}, "structure": {"cell": {"a": 8.851, "c": 9.008}, "sites": [["La", "16e", 0.0486, 0.1997, 0.3187], ["Ni", "8d", 0.3889, 0.25, 0.125], ["Ru", "4a", 0, 0, 0]], "relaxed_in": "r²SCAN", "starting_structure": "a calculated one from the Alexandria database"}, "ground_state": {"method": "r²SCAN", "program": "our DFT code", "energy_above_hull_meV_per_atom": 43, "magnetic_order": "none"}, "notes_on_the_results": {"notes": ["Within 1.5 eV of the Fermi level the density of states, per eV and atom and averaged over about 0.1 eV, is highest (3.44) at the lower end of that range. Within 1.5 eV of the Fermi level it is lowest (0.19) at −1.00 eV."]}, "run_times": {"this_property": ["Our DFT code, r²SCAN single point with density of states (14 atoms, 6×6×6 k-mesh, 11×11×11 k-mesh for the density of states): 85 s on 16 vCPUs (AMD EPYC)."]}}